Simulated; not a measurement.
{"formula": "NiMnSe2", "space_group": "P4/mmm", "property": "plasma frequency and Fermi velocity", "method": {"name": "r²SCAN+rVV10", "program": "The DFT code and BoltzTraP2 26.3.1", "known_error": "In our tests on 28 metals, its plasma frequencies missed the measured ones by 13% in the median and were mostly too high, most of all in the magnets Fe and FeSn, at 1.7 and 2.6 times the measured."}, "notes": ["BoltzTraP2 interpolated the bands from 1036 irreducible k-points. The sums over the Fermi surface are at 300 K, without spin–orbit coupling, averaged over magnetic domains. The plasma frequency is Drude's, unscreened. All electrons are taken to have one mean free path λ, which isn't calculated. Correlations that make electrons heavier are left out.", "These are the figures of the magnetic order that is given, and can change much with that order.", "The remaining notes are on the crystal's structure and ground state.", "Without a U, r²SCAN+rVV10 can turn an insulating sulfide or selenide with moments into a metal, as r²SCAN did GaV₄S₈ in our tests, though most such metals had no gap in HSE06 either.", "r²SCAN+rVV10 can give a metal moments that are too large, or that the real one lacks, and can choose the wrong order."], "caution": "Some of these results are doubtful; see the notes after them.", "values": {"plasma_frequency_eV": 1.27, "rms_fermi_velocity_1e5_m_per_s": 3.22, "resistivity_times_mean_free_path_1e-16_ohm_m2": 104, "lowest_plasma_frequency_eV": 1.24, "highest_plasma_frequency_eV": 1.33, "resistivity_times_mean_free_path_along_best_axis_1e-16_ohm_m2": 95.4, "resistivity_times_mean_free_path_along_worst_axis_1e-16_ohm_m2": 108}, "structure": {"cell": {"a": 3.696, "c": 5.229}, "sites": [["Ni", "1a", 0, 0, 0], ["Mn", "1d", 0.5, 0.5, 0.5], ["Se", "1b", 0, 0, 0.5], ["Se", "1c", 0.5, 0.5, 0]], "relaxed_in": "r²SCAN+rVV10", "starting_structure": "a calculated one from the Alexandria database"}, "ground_state": {"method": "r²SCAN+rVV10", "program": "dft", "energy_above_hull_meV_per_atom": 92, "magnetic_order": "antiferromagnetic"}, "notes_on_the_results": {"notes": ["The plasma frequency is 1.24 eV in the ab plane and 1.33 along c, with a root mean square of 1.27. On their own k-mesh, these sums have 0.11 states per eV and atom at the Fermi level.", "The resistivity times λ is 108 × 10⁻¹⁶ Ω m² in the ab plane and 95.4 along c, with a harmonic mean of 104.", "In this method it has few carriers, whose number rests on a slight overlap of the bands, so these figures are only rough.", "The remaining notes are on the crystal's structure and ground state.", "The crystal's relaxation moved far from the starting structure.", "The crystal's relaxation began in space group P4mm with 4 atoms in the primitive cell, and ended within 0.03 Å of the higher symmetry of space group P4/mmm.", "The crystal's strongest bonds, judged by their lengths, formed layers before its relaxation, and now form a three-dimensional network.", "Another structure of this formula, one from the Materials Project in space group P-3m1, lies 87 meV per atom below the crystal.", "In its magnetic order, a distortion strains the crystal by up to 0.7%, which is averaged out in the structure that is given."]}, "run_times": {"this_property": ["r²SCAN+rVV10 single point with band energies, 6 runs (8 atoms, 616 k-points, spin-polarised): from 26 s (bands at 410 k-points) to 49 s (bands at 518 k-points) on 16 vCPUs, summing to 3.4 min.", "BoltzTraP2, band interpolation and Boltzmann transport, 3 runs (8 atoms, 6 bands): from 4 s (144 irreducible k-points) to 6 s (1,036 irreducible k-points) on 4 vCPUs (AMD EPYC), summing to 15 s.", "Together these used 56 vCPU-minutes."]}}